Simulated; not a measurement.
{"formula": "CsTcF5", "space_group": "Pmc2_1", "property": "band gap", "method": {"name": "HSE06, without phonons or spin–orbit coupling", "program": "dft", "known_error": "In our one test on a magnet of a 4d or 5d metal HSE06's gap was about 2 eV wider than the measured one, and in 44 magnetic insulators of 3d metals it missed by 0.7 eV on average."}, "notes": ["Excitations within a partly filled d shell can absorb light far below this gap.", "Coordinates of k are in the reciprocal axes of the conventional cell.", "The remaining notes are on the crystal's structure and ground state.", "r²SCAN can choose the wrong magnetic order, or give one to a crystal that really has none."], "caution": "The crystal's structure or ground state is in some doubt; see the notes after the results.", "values": {"band_gap_eV": 4.23, "gap_type": "direct", "valence_top_at": "zone-boundary point k = (0, 0.5, 0.5)", "conduction_bottom_at": "zone-boundary point k = (0, 0.5, 0.5)", "least_direct_gap_eV": 4.23}, "structure": {"cell": {"a": 5.689, "b": 8.308, "c": 11.002}, "sites": [["Cs", "2a", 0, 0.1076, 0], ["Cs", "2b", 0.5, 0.3367, 0.334], ["Tc", "2a", 0, 0.432, 0.615], ["Tc", "2b", 0.5, 0.1473, 0.7285], ["F", "2a", 0, 0.2531, 0.5052], ["F", "2a", 0, 0.394, 0.2307], ["F", "2b", 0.5, 0.1271, 0.5549], ["F", "2b", 0.5, 0.1802, 0.9006], ["F", "4c", 0.2382, 0.4627, 0.0263], ["F", "4c", 0.2506, 0.3225, 0.7188], ["F", "4c", 0.2616, 0.0108, 0.2429]], "relaxed_in": "r²SCAN", "starting_structure": "a guess, made by putting other elements into another crystal's structure, and relaxing or resizing it with learned potentials"}, "ground_state": {"method": "r²SCAN", "program": "dft", "energy_above_hull_meV_per_atom": 0, "band_gap_eV": 2.61, "magnetic_order": "antiferromagnetic"}, "notes_on_the_results": {"notes": ["The conduction bands are as low at Γ, to within 0.01 eV.", "The remaining notes are on the crystal's structure and ground state.", "The crystal's relaxation moved far from the starting structure.", "Learned potentials relaxed some other structures of this formula and put them higher, and DFT didn't calculate them, so one may still be lower."]}, "run_times": {"this_property": ["HSE06 single point with band energies (28 atoms, 18 k-points, bands at 6 k-points, spin-polarised): 90 s on 16 vCPUs (Intel Xeon)."]}}